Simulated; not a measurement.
{"material": "ZrO2 with Sr on 3.12% of the cation sites and compensating vacancies on 1.56% of the O sites, as a (001) film at +2% biaxial strain", "wanted": "its permittivity, stiffness and piezoelectric constants", "series": ["Fluorite oxides with 1 Sr on cation sites and 1 anion vacancy, in a cell of 32 formula units, as a (001) film at +2% strain: the host changes", "ZrO2 with 1 Sr on cation sites and 1 anion vacancy, in a cell of 32 formula units, as a (001) film: the strain changes", "ZrO2 with 1 X on cation sites and 1 anion vacancy, in a cell of 32 formula units, as a (001) film at +2% strain: the element X changes", "ZrO2 with n Sr on cation sites and n anion vacancies, in a cell of 32 formula units, as a (001) film at +2% strain: the number n changes"], "method": "Plane-wave PAW DFT in our DFT code, at 0 K, in a neutral periodic cell of 32 formula units, Zr31SrO63, with a smooth cutoff centred at 570 eV (510 in HSE06). Structures were searched with the learned potential PET-MAD, and relaxed on the forces of r²SCAN+rVV10. The cations are in one fixed quasi-random arrangement. Vacancies and guest anions are on the lowest sites that a search of each stress-free phase found. The search for the tetragonal phase leans against forms in which Hf and Zr lose their eighth bond, so such a form can lie lower. The film is a bulk cell with no surfaces, whose plane is held at this strain from the same composition's stress-free polar phase (positive is tensile). It can stretch and shear out of that plane. The other phases are clamped to that plane, each in the lowest of the orientations that fit it best. One that wasn't found may last in an orientation that fits less well. Values in r²SCAN, PBEsol and LDA are each relaxed again in that functional, on its own lattice. Gaps are between the last filled and the first empty level on four k-points that include Γ, after a search for lower electronic states, and HSE06's are on the r²SCAN+rVV10 structures. Optical permittivities and Born charges are by perturbation theory, on k-points that our DFT code refines. The ions' harmonic response, the stiffness and the Berry phases are by finite differences on the k-point (¼, ¼, ¼).", "definitions": "Permittivities are relative and at fixed strain, stiffnesses are at fixed field, and piezoelectric constants are the proper ones. All are those of one domain, with no part from moving walls, hopping defects or a change of phase. Axes 1, 2 and 3 are x, y and z, which lie along or near each cell's a, b and c. In the polar phase a is the long axis, and c points along the polarisation as counted from the fluorite structure. The tetragonal phase has a cell like the fluorite's, and its fourfold axis is that of its largest shift, which is usually a. d33f is along the normal of the film, with the plane across it clamped. A mean is a third of the trace. Stiffnesses are the slopes of the stress in the strained state, and C13 is that of σ3. The effective polar frequency is that at which one vibration with all the Born charges' strength would give the ions' part of the permittivity. The shifts are means along axis 3, for a field or a strain along it, and linearity is tested only there. Coordinations are Hoppe's effective ones.", "known_errors": ["Mean errors of r²SCAN+rVV10 against measurements at room temperature, with marks that were set beforehand: monoclinic and polar fluorites' static permittivity, 17% on 4 values (mark 25%); bulk yttria-stabilised zirconia's static permittivity, 21% on 4 values (mark 20%) and 44% on 1 change with doping, which misses; doped tetragonal and cubic films' static permittivity, 41% on 6 values (mark 25%), which misses; yttria-stabilised zirconia's optical permittivity, 9% on 1 value (mark 10%).", "For HfO2 and its alloys alone, the sizes were off by these amounts: static permittivity −31 to +145% (8 values).", "For ZrO2 and its alloys alone, the sizes were off by these amounts: static permittivity −11 to +27% (6 values); optical permittivity +9% (1 value).", "Laboratories differ by up to about half on these permittivities. Stiffnesses, piezoelectric constants, strained films and uncompensated vacancies weren't checked against measurements.", "Against denser k-meshes, in one or two doped cells, the semilocal permittivities, stiffnesses and e33 moved by 0.2% at most, and the shears' e by under 2%, but the one k-point splits tetragonal HfO2's two equal principal values by up to 6%.", "In 16 polar cells VASP, along our DFT code's patterns of shifts, differed on average by 2.9% in the ions' part of ε33, 3.7% in e33 and 0.6% in C33.", "In 3 doped hafnias, the standard deviation between two or three quasi-random arrangements was 0 to 2% in the monoclinic phase's mean static permittivity, 1 to 5% in the polar one's, 18 to 39% in the tetragonal one's and 7 to 43% in e33.", "In 5 doped zirconias, the standard deviation between two or three quasi-random arrangements was 0 to 1% in the monoclinic phase's mean static permittivity, 1 to 10% in the polar one's, 2 to 7% in the tetragonal one's and 3 to 32% in e33."], "phases": {"polar orthorhombic (Pca2₁)": {"mean_static_permittivity": {"r²SCAN+rVV10": 27.8, "r²SCAN": 29.0, "PBEsol": 29.4, "LDA": 26.9}, "static_permittivity_normal_to_the_film": {"r²SCAN+rVV10": 29.8, "r²SCAN": 31.3, "PBEsol": 30.8, "LDA": 28.2}, "static_permittivity_11_22_33": {"r²SCAN+rVV10": [22.8, 30.8, 29.8], "r²SCAN": [23.1, 32.8, 31.3], "PBEsol": [24.3, 33.0, 30.8], "LDA": [23.0, 29.7, 28.2]}, "mean_optical_permittivity": {"r²SCAN+rVV10": 4.98, "r²SCAN": 4.95, "PBEsol": 5.44, "LDA": 5.43}, "e33_C_per_m2": {"r²SCAN+rVV10": -2.18, "r²SCAN": -2.08, "PBEsol": -2.09, "LDA": -2.24}, "e31_C_per_m2": {"r²SCAN+rVV10": -2.86, "r²SCAN": -3.36, "PBEsol": -2.75, "LDA": -2.04}, "e32_C_per_m2": {"r²SCAN+rVV10": -2.29, "r²SCAN": -2.39, "PBEsol": -2.2, "LDA": -1.99}, "e15_C_per_m2": {"r²SCAN+rVV10": -0.55, "r²SCAN": -0.66, "PBEsol": -0.57, "LDA": -0.41}, "e24_C_per_m2": {"r²SCAN+rVV10": 0.49, "r²SCAN": 0.45, "PBEsol": 0.53, "LDA": 0.56}, "d33f_pm_per_V": {"r²SCAN+rVV10": -6.65, "r²SCAN": -6.42, "PBEsol": -6.6, "LDA": -6.87}, "C11_C22_C33_GPa": {"r²SCAN+rVV10": [243, 339, 329], "r²SCAN": [199, 333, 331], "PBEsol": [240, 328, 319], "LDA": [300, 350, 327]}, "C23_C13_C12_GPa": {"r²SCAN+rVV10": [102, 71, 71], "r²SCAN": [101, 56, 53], "PBEsol": [102, 74, 74], "LDA": [109, 96, 102]}, "C44_C55_C66_GPa": {"r²SCAN+rVV10": [78, 62, 91], "r²SCAN": [75, 50, 84], "PBEsol": [73, 58, 87], "LDA": [79, 72, 99]}, "gap_eV": {"r²SCAN+rVV10": 3.88, "r²SCAN": 3.95, "PBEsol": 3.46, "LDA": 3.4, "HSE06": 4.99}, "lattice_constants_A": {"r²SCAN+rVV10": [5.387, 5.167, 5.047], "r²SCAN": [5.403, 5.179, 5.066], "PBEsol": [5.372, 5.157, 5.033], "LDA": [5.327, 5.122, 4.987]}, "what_explains_them_in_r²SCAN+rVV10": {"volume_per_cation_site_A3": 35.12, "density_g_per_cm3": 5.797, "by_element": {"Sr": {"coordination": 6.4, "bond_A": 2.464, "bader_charge_e": 1.6, "mean_born_charge_e": 2.63, "shift_against_O_pm_per_MV_per_cm": 0.98, "shift_against_O_pm_per_percent_of_strain": -2.82}, "Zr": {"coordination": 6.5, "bond_A": 2.153, "bader_charge_e": 2.69, "mean_born_charge_e": 5.34, "shift_against_O_pm_per_MV_per_cm": 1.09, "shift_against_O_pm_per_percent_of_strain": -1.48}, "O": {"coordination": 3.3, "bond_A": 2.155, "bader_charge_e": -1.35, "mean_born_charge_e": -2.67}}, "mean_stress_in_the_plane_GPa": 7.6, "anions'_mean_polar_shift_A": 0.255, "vacancies'_and_guest_anions'_sites": [{"what": "anion vacancy", "bonded_sites": ["Sr", "Zr", "Zr"], "nearest_dopant_A": 2.1}], "effective_polar_frequency_per_cm": 279, "ions'_part_of_the_permittivity_33": {"linear": 24.9, "between fields of ±1 MV/cm": 24.9}, "with_the_ions_clamped": {"e33_C_per_m2": 0.57, "C33_GPa": 395}, "ions'_part_of_e33_C_per_m2": {"linear": -2.74, "between strains of ±0.5%": -2.75}}}, "tetragonal (P4₂/nmc)": {"not_found": "It relaxed to a structure nearer to the monoclinic phase. It ended 0.12 Å rms from the pure monoclinic phase, with 0 atoms over 0.7 Å from its sites, and 15% of the way to the tetragonal phase."}, "monoclinic (P2₁/c)": {"orientation": "It has its long axis (when stress-free) in the film's plane and its twofold axis in the film's plane.", "mean_static_permittivity": {"r²SCAN+rVV10": 19.7, "r²SCAN": 20.2, "PBEsol": 20.6, "LDA": 19.3}, "static_permittivity_normal_to_the_film": {"r²SCAN+rVV10": 22.1, "r²SCAN": 22.6, "PBEsol": 23.1, "LDA": 21.8}, "static_permittivity's_principal_values": {"r²SCAN+rVV10": [16.7, 20.3, 22.2], "r²SCAN": [17.2, 20.8, 22.6], "PBEsol": [17.5, 21.1, 23.2], "LDA": [16.4, 19.8, 21.8]}, "mean_optical_permittivity": {"r²SCAN+rVV10": 4.8, "r²SCAN": 4.77, "PBEsol": 5.21, "LDA": 5.2}, "gap_eV": {"r²SCAN+rVV10": 4.13, "r²SCAN": 4.18, "PBEsol": 3.66, "LDA": 3.61, "HSE06": 5.21}, "lattice_constants_A": {"r²SCAN+rVV10": [5.387, 5.167, 5.169], "r²SCAN": [5.403, 5.179, 5.182], "PBEsol": [5.372, 5.157, 5.162], "LDA": [5.327, 5.122, 5.124]}, "what_explains_them_in_r²SCAN+rVV10": {"angles_deg": [90.2, 99.5, 90.0], "volume_per_cation_site_A3": 35.48, "density_g_per_cm3": 5.738, "by_element": {"Sr": {"coordination": 5.8, "bond_A": 2.394, "bader_charge_e": 1.59, "mean_born_charge_e": 2.68, "shift_against_O_pm_per_MV_per_cm": 0.95}, "Zr": {"coordination": 6.6, "bond_A": 2.137, "bader_charge_e": 2.68, "mean_born_charge_e": 5.27, "shift_against_O_pm_per_MV_per_cm": 0.66}, "O": {"coordination": 3.4, "bond_A": 2.141, "bader_charge_e": -1.34, "mean_born_charge_e": -2.64}}, "mean_stress_in_the_plane_GPa": -0.2, "vacancies'_and_guest_anions'_sites": [{"what": "anion vacancy", "bonded_sites": ["Sr", "Zr", "Zr"], "nearest_dopant_A": 2.1}], "effective_polar_frequency_per_cm": 343, "ions'_part_of_the_permittivity_33": {"linear": 17.2, "between fields of ±1 MV/cm": 17.2}}}}, "changes": {"from": "ZrO2 with Sr on 3.12% of the cation sites and compensating vacancies on 1.56% of the O sites, as a (001) film at 0% biaxial strain", "the polar phase's static permittivity normal to the film": {"r²SCAN+rVV10": 2.2, "r²SCAN": 2.8, "PBEsol": 2.4, "LDA": 1.4, "methods_agree_on_the_sign": "yes"}, "the polar phase's e33, in C/m²": {"r²SCAN+rVV10": -0.58, "r²SCAN": -0.68, "PBEsol": -0.6, "LDA": -0.49, "methods_agree_on_the_sign": "yes"}, "the polar phase's d33 with its plane clamped, in pm/V": {"r²SCAN+rVV10": -2.18, "r²SCAN": -2.57, "PBEsol": -2.33, "LDA": -1.99, "methods_agree_on_the_sign": "yes"}}, "r²SCAN+rVV10_structure_of_the_polar_phase": {"cell_A": [[10.774, 0.0, 0.0], [0.0, 10.334, 0.0], [0.013, -0.006, 10.094]], "fractional_positions": {"Sr": "0.9983 0.0066 0.0029", "Zr": "0.9836 0.9915 0.4991; 0.0134 0.7591 0.7533; 0.0131 0.7553 0.2472; 0.9830 0.4888 0.9955; 0.9819 0.4985 0.5039; 0.0135 0.2591 0.7448; 0.0085 0.2684 0.2698; 0.7671 0.9916 0.7494; 0.7637 0.9910 0.2488; 0.7389 0.7598 0.0022; 0.7347 0.7591 0.5001; 0.7627 0.4917 0.7508; 0.7636 0.4937 0.2479; 0.7305 0.2547 0.9982; 0.7299 0.2541 0.4989; 0.4854 0.9891 0.0002; 0.4828 0.9899 0.5014; 0.5170 0.7566 0.7510; 0.5146 0.7567 0.2510; 0.4893 0.4956 0.9989; 0.4845 0.4931 0.4978; 0.5145 0.2564 0.7484; 0.5130 0.2557 0.2504; 0.2628 0.9864 0.7549; 0.2632 0.9881 0.2544; 0.2372 0.7529 0.9985; 0.2318 0.7564 0.5000; 0.2649 0.4946 0.7457; 0.2635 0.4905 0.2475; 0.2527 0.2608 0.9889; 0.2362 0.2543 0.4986", "O": "0.8596 0.8536 0.8697; 0.8886 0.8587 0.6239; 0.8602 0.8619 0.3782; 0.8775 0.8424 0.1314; 0.9314 0.5898 0.8230; 0.8162 0.5947 0.5747; 0.9293 0.5919 0.3259; 0.8155 0.5859 0.0705; 0.8591 0.3571 0.8755; 0.8877 0.3620 0.6248; 0.8599 0.3583 0.3768; 0.8950 0.3542 0.1263; 0.9212 0.1011 0.7987; 0.8129 0.0888 0.5604; 0.9356 0.0908 0.3111; 0.8053 0.0993 0.0794; 0.6118 0.8912 0.8764; 0.6372 0.8894 0.6252; 0.6090 0.8892 0.3760; 0.6358 0.8917 0.1255; 0.6801 0.6546 0.8242; 0.5666 0.6560 0.5726; 0.6810 0.6555 0.3235; 0.5685 0.6569 0.0754; 0.6098 0.3907 0.8733; 0.6380 0.3888 0.6247; 0.6092 0.3899 0.3745; 0.6400 0.3881 0.1252; 0.6743 0.1541 0.8232; 0.5648 0.1545 0.5740; 0.6772 0.1558 0.3235; 0.5569 0.1571 0.0729; 0.3664 0.8569 0.8775; 0.3866 0.8596 0.6284; 0.3607 0.8560 0.3780; 0.3914 0.8604 0.1273; 0.4312 0.5949 0.8245; 0.3179 0.5938 0.5728; 0.4295 0.5901 0.3204; 0.3169 0.5863 0.0722; 0.3660 0.3617 0.8678; 0.3900 0.3584 0.6198; 0.3582 0.3573 0.3701; 0.3929 0.3595 0.1202; 0.4209 0.0990 0.8315; 0.3147 0.0931 0.5784; 0.4274 0.0923 0.3265; 0.2978 0.0902 0.0766; 0.1256 0.8767 0.8694; 0.1354 0.8934 0.6229; 0.1089 0.8876 0.3755; 0.1479 0.8722 0.1333; 0.1792 0.6480 0.8256; 0.0677 0.6569 0.5775; 0.1816 0.6513 0.3279; 0.0709 0.6416 0.0795; 0.1149 0.3868 0.8778; 0.1412 0.3881 0.6256; 0.1105 0.3966 0.3789; 0.1400 0.3523 0.1281; 0.1677 0.1463 0.8404; 0.0650 0.1613 0.5661; 0.1753 0.1538 0.3223"}}, "run_times": ["one phase's search with PET-MAD, and its r²SCAN+rVV10 relaxations in our DFT code, 3 runs (95 atoms): 446 to 555 s each on 4 vCPUs (AMD EPYC).", "one phase's search with PET-MAD, and its r²SCAN+rVV10 relaxations in our DFT code, 3 runs (95 atoms): 570 to 1,305 s each on 8 vCPUs (AMD EPYC, Intel Xeon).", "one phase's r²SCAN+rVV10 relaxations in our DFT code as a clamped film, with starts and steps from PET-MAD, 3 runs (95 atoms): 153 to 420 s each on 8 vCPUs (AMD EPYC, Intel Xeon).", "r²SCAN+rVV10 relaxations and responses to fields and strains, for 2 phases, in our DFT code (95 atoms): 2,636 s on 16 vCPUs (Intel Xeon 6975P-C).", "the phases relaxed again in r²SCAN, in our DFT code, with steps from PET-MAD (95 atoms): 133 s on 8 vCPUs (AMD EPYC).", "r²SCAN relaxations and responses to fields and strains, for 2 phases, in our DFT code (95 atoms): 2,500 s on 16 vCPUs (Intel Xeon).", "the phases relaxed again in PBEsol, in our DFT code, with steps from PET-MAD (95 atoms): 107 s on 8 vCPUs (Intel Xeon).", "PBEsol relaxations and responses to fields and strains, for 2 phases, in our DFT code (95 atoms): 1,437 s on 16 vCPUs (AMD EPYC 9755).", "the phases relaxed again in LDA, in our DFT code, with steps from PET-MAD (95 atoms): 97 s on 8 vCPUs (Intel Xeon).", "LDA relaxations and responses to fields and strains, for 2 phases, in our DFT code (95 atoms): 596 s on 16 vCPUs (AMD EPYC).", "HSE06 single points in our DFT code, with a search for lower electronic states (95 atoms): 373 s on 16 vCPUs (AMD EPYC)."]}